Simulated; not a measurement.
{"formula": "Ca3Mg3Ga8", "space_group": "Immm", "property": "orbital make-up of the electronic states", "method": {"name": "r²SCAN, with Löwdin's projections of the states", "program": "our DFT code", "known_error": "In our tests on 61 crystals, our DFT code and VASP agreed within 0.05 eV on a centre and 1 point on a share nine times in ten, but another choice of orbitals often changes a share by 10 to 60% of itself, and typically moves a centre by 0.1 eV, or by 0.3 for an early metal's d and 0.7 for a metal's p."}, "notes": ["Our DFT code projects the states on free atoms' orbitals, made orthogonal by Löwdin's method, and our own script averages over energy, so counts and shares are approximate.", "A shell's centre is the mean energy of the middle 80% of its filled states, over all its element's atoms, and its marks are the means around their 10% and 90% points. Its count includes its share of the bonds, so a formally empty shell has one too.", "Energies are from the Fermi level, and states are counted down to −17 eV. A shell may have gaps between its marks, so its centre is a mean and needn't be a level. Weight in a distant band can pull a mark far out, and the centre too.", "Densities of states are of both spins, and are converged to about 5%, except beside narrow peaks and in dips. Those at the Fermi level are averaged over about 0.1 eV, so beside a steep edge they take in its tail.", "The rest of the states lies in shells that aren't named, such as most elements' outer s, or in no orbital, as between the atoms. Most metals' empty p shells aren't projected on, so their neighbours' counts and shares take in part of that weight.", "The empty d shell of Ca is projected on for the shares, and not for the counts.", "The d shell of Ca is wide enough to take in part of the neighbours' states, so its weight at the Fermi level can be too high."], "structure": {"cell": {"a": 4.342, "b": 9.833, "c": 13.477}, "sites": [["Ca", "2a", 0, 0, 0], ["Ca", "4i", 0, 0, 0.2984], ["Mg", "2d", 0.5, 0, 0.5], ["Mg", "4h", 0, 0.2075, 0.5], ["Ga", "8l", 0, 0.2745, 0.1472], ["Ga", "8l", 0, 0.37, 0.3354]], "relaxed_in": "r²SCAN", "starting_structure": "a calculated one from the Alexandria database"}, "values": {"filled_shells": {"Ga 4s": {"electrons_per_atom": 1.2, "centre_eV": -6.6, "lower_mark_eV": -9.5, "upper_mark_eV": -2.3}, "Ga 4p": {"electrons_per_atom": 2.6, "centre_eV": -3.04, "lower_mark_eV": -7.4, "upper_mark_eV": -0.7}}, "states_at_the_fermi_level_per_eV_per_atom": 0.28, "mean_states_per_eV_per_atom_in_ranges_from_the_fermi_level": {"−1.5 to 0 eV": 0.34, "−0.3 to 0 eV": 0.27, "0 to 0.3 eV": 0.29, "0 to 1.5 eV": 0.35}, "shares_at_the_fermi_level_percent": {"Ga 4p": 56, "Ca 3d": 21, "Ga 4s": 10, "the rest": 13}, "states_at_the_fermi_level_per_eV_per_atom_of_its_element": {"Ca 3d": 0.28, "Ga 4s": 0.048, "Ga 4p": 0.28}}, "ground_state": {"method": "r²SCAN", "program": "our DFT code", "energy_above_hull_meV_per_atom": 17, "magnetic_order": "none"}, "notes_on_the_results": {"notes": ["Within 1.5 eV of the Fermi level the density of states, per eV and atom and averaged over about 0.1 eV, is highest (0.47) at +1.25 eV. Within 1.5 eV of the Fermi level it is lowest (0.27) at −0.30 eV."]}, "run_times": {"this_property": ["Our DFT code, r²SCAN single point with density of states, 2 runs (14 atoms, 9×9×9 k-mesh, 17×17×17 k-mesh for the density of states): 1.8 min each on 16 vCPUs (AMD EPYC).", "Of these, the runs added for the analysis of the shells (methods run: r²SCAN) used 29 vCPU-minutes.", "Of these, the runs added for the analysis of the Fermi level (methods run: r²SCAN) used 29 vCPU-minutes.", "A calculation may also rest on runs that weren't added for it."]}}